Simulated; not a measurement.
{"material": "amorphous SiO₂/largely crystalline HfO₂ with an oxide layer of 75% La and 25% Hg", "family": "dipole layers between amorphous silica and largely crystalline hafnia", "design": {"dopant": "La", "codopant": "Hg", "share": 25}, "added_cations_1e14_per_cm2": {"Hg": 1.81, "La": 5.44}, "method": "Learned potentials made this structure. NEP89 quenched the two films, and PET-MAD relaxed them, and then, with every mass set to 25 u, melted the middle of the stack at 5000 K, held it at 3200 K for 4.5 ps, cooled it to 1400 K in 9 ps and then to 100 K, and relaxed it. r²SCAN at 500 eV (PAW, Γ point, dipole correction) then relaxed it for up to 12 steps, towards 0.12 eV/Å. Atoms tagged 0 stayed where the potentials put them, and those tagged 2 moved as one body. The undoped stacks' and crystalline oxides' values were calculated beforehand in the DFT code, with the same PAW files. A threshold shift is the vacuum step of a blank, which is the same stack with a layer of HfO₂, less this stack's.", "check_against_measurements": "This method missed its check: for six elements, differences between mean shifts were 0.32 V off, where 0.25 was allowed and predicting no change gives 0.44. That supports a large change's direction, and not its size. The other quantities are unchecked. No measured shift was compared for Hg.", "limits": "There is no silicon channel, gate metal or fixed charge, and the layer was put at the interface by hand. The potentials have no explicit long-range electrostatics. PET-MAD's energies favour large dipoles more than r²SCAN's do, so it probably exaggerates differences between layers. The slab's free faces can set its gap. The melt's height is fixed by an assumed volume for each oxide, which the added thickness mostly repeats.", "note": "This is one small glass. Its step scatters from glass to glass by 0.6 to 1.2 V, depending on the layer, so only the mean of many is a prediction. A state's shares are as the DFT code divides it among the atoms, and another division would give other shares.", "zero_of_the_shifts": "The blank only adds HfO₂ to HfO₂, which should shift nothing, yet its vacuum step lies 0.26 ± 0.05 V from that of the stack with no layer, for an unknown cause. So the zero of these shifts is unsure by about that much, and those from the blank were mostly more negative than the measured ones.", "threshold_shift_of_all_cells_V": {"mean": -0.756, "standard_error": 0.068, "cells": 102, "mean_from_the_stack_with_no_layer": -0.483}, "r2SCAN": {"vacuum_step_hafnia_less_silica_eV": -0.356, "slab_gap_eV": 1.12, "highest_filled_state_shares": {"O": 0.95, "Si": 0.0, "Hf": 0.04, "Hg": 0.0, "La": 0.01}, "lowest_empty_state_shares": {"O": 0.45, "Si": 0.01, "Hf": 0.02, "Hg": 0.49, "La": 0.03}, "threshold_shift_V": -1.55, "largest_force_left_eV_per_angstrom": 1.333, "dopants": {"Hg": {"effective_coordination_number": 3.35, "oxygen_bond_angstrom": 2.236, "share_of_its_oxygens_on_Si": 0.43, "share_of_its_oxygens_on_Hf": 0.71}, "La": {"effective_coordination_number": 5.02, "oxygen_bond_angstrom": 2.391, "share_of_its_oxygens_on_Si": 0.58, "share_of_its_oxygens_on_Hf": 0.46}}, "Si_O_Si_bridges": 41, "oxygens_on_one_Si": 14, "O_O_bonds": 0}, "structure_from_the_learned_potentials": {"cell_angstrom": [10.5, 10.5, 29.0], "elements": "O O O O O Si O Si O O O O Si O Si O Si O Si O O O O Si O Si Si Si O Si O O O Si O Si Si O Si Si O O Si O O Si O Si O O O O O O O Si Si O O O O Si O O O O O O Si O O Si O Hf O O O O Hf Hf O O Hf O O Hf O O Hf O Hf O O O O O Hf O Hf O O O O O O O Hf O O O Hf Hf Hf O O Hf O Hf Hf O O O Hf Hf Hf O O O O O O Hf Hf Hf O O Hf O O O O O O Hf O O Hg La La O La O O Hg La O O La O O O O La", "tags": "0001011101010110011000000001011011100000001011011100110001011111101111011222212112112211212122221211222212212112211212122211112221121112111112121111111111111111111", "positions_angstrom": [[1.98, 3.914, 7.772], [7.871, 2.614, 7.89], [5.545, 5.747, 6.394], [5.379, 8.111, 10.294], [4.013, 0.08, 5.814], [2.266, 2.366, 11.214], [3.105, 5.772, 9.747], [1.768, 5.946, 10.791], [9.98, 6.447, 5.012], [3.332, 0.121, 15.542], [4.756, 4.007, 8.161], [9.248, 0.803, 9.579], [0.583, 4.335, 8.501], [7.206, 9.752, 9.453], [10.295, 8.048, 11.836], [0.914, 9.46, 8.751], [7.845, 2.907, 6.275], [2.033, 5.284, 12.211], [2.174, 10.351, 9.367], [8.814, 4.104, 5.753], [8.344, 1.584, 5.439], [6.611, 7.559, 8.071], [1.002, 4.284, 5.358], [5.262, 9.753, 6.43], [1.362, 9.98, 6.237], [8.335, 0.04, 5.962], [10.143, 5.045, 5.852], [1.069, 3.104, 13.811], [5.351, 8.254, 5.806], [4.903, 3.348, 12.141], [2.386, 3.694, 14.523], [2.798, 0.661, 8.065], [3.564, 2.346, 12.212], [8.462, 10.141, 10.384], [5.029, 3.112, 15.943], [9.176, 7.733, 5.65], [5.084, 4.227, 6.592], [10.095, 8.07, 6.947], [2.203, 3.553, 6.184], [0.196, 9.522, 7.302], [6.27, 3.27, 6.024], [4.989, 9.603, 8.017], [5.995, 4.353, 16.17], [9.394, 0.018, 7.217], [10.321, 4.0, 14.361], [3.888, 4.334, 9.546], [2.123, 1.965, 5.879], [4.158, 8.646, 11.226], [1.013, 1.531, 14.371], [4.991, 4.123, 10.701], [6.756, 10.362, 6.301], [8.835, 9.25, 5.033], [4.67, 9.822, 12.273], [9.33, 8.875, 10.764], [10.26, 2.956, 8.674], [2.582, 0.539, 6.466], [6.294, 7.138, 6.523], [3.149, 9.331, 10.126], [7.734, 7.048, 5.842], [3.47, 7.582, 12.17], [8.094, 2.883, 10.446], [7.625, 2.065, 11.791], [6.07, 2.22, 12.068], [1.014, 7.399, 10.94], [1.824, 0.908, 10.582], [10.331, 5.324, 7.455], [1.022, 2.812, 12.162], [2.747, 3.209, 9.937], [8.866, 2.308, 9.131], [7.968, 0.439, 11.745], [3.7, 4.014, 5.775], [6.028, 8.762, 8.983], [7.136, 1.911, 18.307], [1.902, 7.166, 22.46], [5.399, 0.482, 23.988], [0.151, 0.796, 22.162], [5.398, 3.29, 23.926], [3.509, 4.781, 18.562], [8.902, 1.915, 22.455], [5.504, 0.651, 18.794], [9.842, 9.525, 18.367], [1.899, 0.483, 23.983], [3.819, 3.275, 19.85], [0.305, 7.211, 18.265], [5.403, 8.543, 23.934], [5.403, 7.167, 22.465], [5.149, 5.777, 16.285], [1.897, 9.714, 19.755], [3.652, 9.831, 23.56], [1.951, 7.183, 20.296], [0.153, 9.833, 23.558], [8.928, 4.324, 19.199], [3.651, 0.797, 22.168], [8.902, 5.73, 23.985], [5.397, 5.729, 23.988], [7.156, 8.575, 21.983], [3.083, 8.751, 16.512], [0.151, 6.049, 22.166], [8.74, 0.686, 17.63], [5.342, 7.255, 20.254], [1.9, 5.729, 23.981], [3.651, 6.05, 22.165], [1.898, 3.29, 23.921], [7.151, 6.05, 22.173], [3.601, 7.393, 18.172], [3.645, 3.319, 21.971], [0.149, 4.579, 23.55], [3.985, 1.988, 18.361], [0.151, 8.57, 21.98], [2.068, 6.459, 16.227], [0.04, 3.047, 19.674], [3.647, 4.58, 23.552], [5.4, 1.915, 22.459], [8.838, 2.087, 20.418], [3.715, 8.164, 14.79], [7.153, 9.833, 23.564], [5.468, 2.034, 20.373], [1.9, 1.914, 22.452], [7.036, 8.446, 19.765], [1.905, 8.541, 23.929], [8.9, 3.291, 23.924], [0.146, 3.321, 21.967], [1.919, 5.991, 18.08], [5.309, 5.954, 18.501], [0.304, 8.502, 19.845], [5.354, 9.802, 20.258], [7.149, 3.324, 21.973], [7.152, 0.8, 22.174], [8.903, 8.542, 23.937], [9.122, 6.652, 15.943], [7.192, 9.959, 18.455], [7.15, 4.58, 23.557], [7.249, 3.369, 19.711], [3.604, 8.724, 19.807], [8.86, 7.736, 20.357], [8.906, 0.484, 23.985], [10.054, 8.284, 16.672], [1.945, 2.525, 20.31], [0.843, 4.294, 18.151], [5.575, 4.565, 19.999], [10.307, 1.795, 18.199], [3.66, 8.573, 21.978], [8.842, 9.787, 16.015], [8.903, 7.169, 22.466], [0.658, 5.068, 9.914], [9.387, 6.897, 12.504], [6.976, 7.53, 15.81], [2.478, 9.916, 13.539], [8.543, 5.009, 13.334], [1.198, 9.074, 15.947], [3.343, 5.859, 14.053], [8.471, 2.62, 13.014], [8.787, 1.935, 16.029], [5.872, 8.806, 13.813], [2.966, 2.224, 16.281], [7.32, 4.543, 15.234], [4.139, 9.808, 18.004], [9.339, 0.698, 14.224], [0.316, 9.182, 12.904], [6.816, 7.273, 18.134], [5.097, 4.46, 13.258], [6.666, 4.435, 17.724], [9.228, 4.249, 16.776]]}, "structure_after_r2SCAN": {"cell_angstrom": [10.5, 10.5, 29.0], "elements": "O O O O O Si O Si O O O O Si O Si O Si O Si O O O O Si O Si Si Si O Si O O O Si O Si Si O Si Si O O Si O O Si O Si O O O O O O O Si Si O O O O Si O O O O O O Si O O Si O Hf O O O O Hf Hf O O Hf O O Hf O O Hf O Hf O O O O O Hf O Hf O O O O O O O Hf O O O Hf Hf Hf O O Hf O Hf Hf O O O Hf Hf Hf O O O O O O Hf Hf Hf O O Hf O O O O O O Hf O O Hg La La O La O O Hg La O O La O O O O La", "tags": "0001011101010110011000000001011011100000001011011100110001011111101111011222212112112211212122221211222212212112211212122211112221121112111112121111111111111111111", "positions_angstrom": [[1.98, 3.914, 7.772], [7.871, 2.614, 7.89], [5.545, 5.747, 6.394], [5.477, 8.005, 10.271], [4.013, 0.08, 5.814], [2.462, 2.193, 11.195], [3.22, 5.653, 9.914], [1.801, 5.901, 10.791], [9.98, 6.447, 5.012], [4.206, -0.691, 15.024], [4.756, 4.007, 8.161], [9.311, 0.781, 9.528], [0.583, 4.335, 8.501], [7.192, 9.804, 9.408], [10.323, 8.007, 11.6], [0.914, 9.46, 8.751], [7.845, 2.907, 6.275], [1.927, 5.386, 12.282], [2.217, 10.278, 9.343], [8.814, 4.104, 5.753], [8.344, 1.584, 5.439], [6.611, 7.559, 8.071], [1.002, 4.284, 5.358], [5.262, 9.753, 6.43], [1.362, 9.98, 6.237], [8.335, 0.04, 5.962], [10.143, 5.045, 5.852], [1.604, 2.717, 13.947], [5.351, 8.254, 5.806], [5.148, 3.079, 12.055], [2.957, 3.339, 14.54], [2.798, 0.661, 8.065], [3.825, 2.076, 12.088], [8.514, 10.098, 10.276], [6.006, 2.307, 15.41], [9.176, 7.733, 5.65], [5.084, 4.227, 6.592], [10.095, 8.07, 6.947], [2.203, 3.553, 6.184], [0.196, 9.522, 7.302], [6.27, 3.27, 6.024], [4.989, 9.603, 8.017], [6.697, 3.723, 15.861], [9.394, 0.018, 7.217], [10.873, 3.526, 14.579], [3.975, 4.22, 9.582], [2.123, 1.965, 5.879], [4.299, 8.633, 11.154], [1.592, 1.105, 14.339], [5.14, 3.901, 10.649], [6.756, 10.362, 6.301], [8.835, 9.25, 5.033], [4.867, 9.929, 12.018], [9.347, 8.768, 10.512], [10.26, 2.956, 8.674], [2.582, 0.539, 6.466], [6.294, 7.138, 6.523], [3.214, 9.222, 10.062], [7.734, 7.048, 5.842], [3.659, 7.728, 12.325], [8.131, 2.821, 10.427], [7.873, 1.967, 11.792], [6.326, 2.022, 12.125], [1.144, 7.405, 10.816], [1.897, 0.782, 10.608], [10.331, 5.324, 7.455], [1.368, 2.713, 12.284], [2.826, 3.101, 9.937], [8.885, 2.278, 9.095], [8.161, 0.325, 11.719], [3.7, 4.014, 5.775], [6.048, 8.766, 8.966], [7.72, 1.198, 18.113], [2.57, 6.299, 22.176], [6.068, -0.384, 23.704], [0.82, -0.071, 21.878], [6.067, 2.423, 23.642], [4.101, 4.052, 18.301], [9.571, 1.049, 22.171], [6.198, -0.103, 18.577], [10.617, 8.956, 18.106], [2.568, -0.384, 23.699], [4.454, 2.521, 19.569], [0.938, 6.633, 17.781], [6.072, 7.676, 23.65], [6.071, 6.3, 22.181], [5.633, 4.952, 16.149], [2.589, 8.915, 19.641], [4.321, 8.964, 23.276], [2.505, 6.28, 19.879], [0.822, 8.966, 23.274], [9.52, 3.618, 19.144], [4.32, -0.07, 21.884], [9.571, 4.863, 23.701], [6.066, 4.862, 23.704], [7.824, 7.708, 21.699], [3.888, 8.063, 16.286], [0.82, 5.182, 21.882], [9.417, 0.154, 17.522], [6.008, 6.472, 20.017], [2.569, 4.862, 23.697], [4.32, 5.183, 21.881], [2.566, 2.423, 23.637], [7.82, 5.184, 21.889], [4.359, 6.717, 17.992], [4.314, 2.452, 21.687], [0.818, 3.712, 23.266], [4.754, 1.331, 18.006], [0.82, 7.703, 21.696], [2.951, 6.175, 16.085], [0.712, 2.363, 19.465], [4.316, 3.713, 23.268], [6.069, 1.048, 22.175], [9.532, 1.215, 20.097], [5.394, 7.3, 15.04], [7.821, 8.966, 23.28], [6.078, 1.225, 20.114], [2.569, 1.048, 22.168], [7.73, 7.655, 19.497], [2.573, 7.674, 23.645], [9.569, 2.424, 23.64], [0.815, 2.454, 21.683], [2.606, 5.39, 17.947], [5.97, 5.191, 18.277], [0.934, 7.745, 19.537], [6.037, 9.016, 19.992], [7.818, 2.457, 21.689], [7.82, -0.066, 21.89], [9.572, 7.675, 23.653], [9.635, 6.446, 15.392], [7.922, 9.246, 18.265], [7.818, 3.713, 23.273], [7.903, 2.578, 19.561], [4.324, 7.99, 19.616], [9.559, 6.958, 20.037], [9.575, -0.383, 23.701], [10.747, 7.905, 16.312], [2.614, 1.719, 20.004], [1.431, 3.812, 18.1], [6.21, 3.759, 19.727], [11.079, 1.208, 17.899], [4.329, 7.706, 21.694], [9.595, 9.474, 15.784], [9.571, 6.302, 22.182], [0.7, 5.012, 9.947], [9.471, 6.844, 12.274], [7.49, 6.814, 15.565], [2.49, 9.611, 13.344], [9.465, 4.866, 13.274], [1.986, 8.442, 15.414], [3.647, 5.539, 13.932], [8.838, 2.526, 12.895], [9.273, 1.61, 16.03], [5.795, 9.098, 13.749], [4.019, 1.507, 15.863], [7.956, 4.28, 14.966], [4.707, 9.162, 17.766], [9.636, 0.632, 14.094], [0.286, 9.147, 12.694], [7.547, 6.435, 17.933], [5.268, 4.167, 13.198], [7.357, 3.697, 17.408], [9.77, 3.88, 16.78]]}, "run_times": ["melt and quench of 2 cells with the learned potential PET-MAD, 64 runs (163 atoms): 2,840 to 6,545 s each on 4 vCPUs (AMD EPYC, Intel Xeon).", "r²SCAN relaxation, 112 runs (163 atoms): 130 to 1,193 s each on 16 vCPUs (AMD EPYC, Intel Xeon).", "HSE06 single point, 4 runs (163 atoms): 837 to 1,008 s each on 16 vCPUs (Intel Xeon)."]}